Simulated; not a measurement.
{"formula": "Sc2RuPdC", "space_group": "P4/mmm", "property": "band gap", "method": {"name": "HSE06, without phonons or spin–orbit coupling", "program": "dft", "known_error": "In our tests HSE06 closed several narrow gaps, of up to 0.3 eV, and an optical one of 0.75 eV. A zero can also be false where the real crystal has a lower symmetry."}, "values": {"band_gap_eV": 0.0}, "structure": {"cell": {"a": 4.529, "c": 3.823}, "sites": [["Sc", "2e", 0, 0.5, 0.5], ["Ru", "1a", 0, 0, 0], ["Pd", "1c", 0.5, 0.5, 0], ["C", "1b", 0, 0, 0.5]], "relaxed_in": "r²SCAN", "starting_structure": "a calculated one from the Alexandria database"}, "ground_state": {"method": "r²SCAN", "program": "dft", "energy_above_hull_meV_per_atom": 100, "band_gap_eV": 0.0, "magnetic_order": "none"}, "run_times": {"this_property": ["HSE06 single point with band energies (5 atoms, 250 k-points, bands at 8 k-points): 16 s on 16 vCPUs (Intel Xeon)."]}}